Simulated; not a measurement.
{"formula": "Cu2GaAlSe2S2", "space_group": "C2", "property": "point defect", "of": {"defect": "Al vacancy"}, "method": {"name": "HSE06 supercell at one k-point, with the atoms held where r²SCAN left them after a search in PBEsol, and corrected for its size", "program": "VASP 6.6.1, with our DFT code for the band gap and the permittivities, and pydefect 0.10.1 for the correction"}, "notes": ["Charges from +1 to −3 were calculated, in a supercell of 48 atoms whose images lie 10.2 Å apart. There, at one mean-value k-point, away from Γ, VASP relaxed 28 defect structures with PBEsol, and then, with r²SCAN, the best at each charge that the defect held. A relaxation stops, often at its first step in the second functional, once it is predicted to gain under 4 meV more in the first or 8 meV in the second, and that gain is counted. One that runs out of steps may have up to 50 meV left. The size correction (after Kumagai and Oba) uses a static permittivity of 9.2 to 9.9 by axis.", "At a charge of −1 or above, the vacancy's holes can bond the anions around it in many ways. So further starting structures brought those anions together, or moved one towards the empty site. The most promising new structures, if any, were also relaxed in r²SCAN, and count where it finds them clearly lower. A still lower one isn't ruled out.", "Each charge's spin was chosen at a k-point that splits degenerate levels, and in PBEsol unless another came close there, so a higher one may be the true one.", "The remaining notes are on the crystal's structure and ground state.", "r²SCAN puts Cu's and Ag's filled d levels too high, so such a compound's gap is typically 0.6 to 1.1 eV too narrow, and can close."], "caution": "Some of these results are doubtful; see the notes after them.", "structure": {"cell": {"a": 7.705, "b": 10.788, "c": 5.462, "beta": 135.1}, "sites": [["Cu", "2a", 0, 0, 0], ["Cu", "2b", 0, 0.2795, 0.5], ["Ga", "2a", 0, 0.5131, 0], ["Al", "2b", 0, 0.7711, 0.5], ["Se", "4c", 0.2442, 0.1417, 0.9971], ["S", "4c", 0.249, 0.8897, 0.5072]], "relaxed_in": "r²SCAN", "starting_structure": "a calculated one from the Materials Project"}, "values": {"host_band_gap_eV": 2.17, "stable_charges": [0, -1, -2, -3], "transition_levels": [{"charges": "0/-1", "above_valence_band_eV": 0.08, "below_conduction_band_eV": 2.09}, {"charges": "-1/-2", "above_valence_band_eV": 0.86, "below_conduction_band_eV": 1.31}, {"charges": "-2/-3", "above_valence_band_eV": 1.41, "below_conduction_band_eV": 0.76}]}, "ground_state": {"method": "r²SCAN", "program": "our DFT code", "energy_above_hull_meV_per_atom": 30, "magnetic_order": "none"}, "notes_on_the_results": {"notes": ["VASP then ran HSE06 on four of the defect's structures and on the perfect cell, with the atoms held. Those are the states that were stable in r²SCAN or might become so, and the hybrid hasn't tested any other charge. The valence-band top is the perfect cell's highest level, moved by r²SCAN's step from its k-point to the true top, and the gap of 2.2 eV is HSE06's by our DFT code.", "As the Fermi level rises through the gap, the defect's charge goes from 0 to −1, then −2, then −3. (0/−1) lies 0.08 eV above the valence-band top and 2.09 eV below the conduction-band bottom. (−1/−2) lies 0.86 eV above the valence-band top and 1.31 eV below the conduction-band bottom. (−2/−3) lies 1.41 eV above the valence-band top and 0.76 eV below the conduction-band bottom. No positive state was found to be stable in the gap.", "Counting from the valence-band top, the study from r²SCAN's energies, in the same gap, has (0/−1) at 0.24 eV; (−1/−3) at 1.14 eV. Not all of that study's levels are settled.", "At a charge of −3, its 2 nearest S (at first 2.28 Å away) move by under 0.05 Å on average, and its 2 nearest Se (at first 2.39 Å away) move about 0.15 Å inwards. At a charge of −2, with one unpaired electron and 40% of the atoms' spin on two Se, its 2 nearest S (at first 2.28 Å away) move by under 0.05 Å on average, and its 2 nearest Se (at first 2.39 Å away) move about 0.15 Å inwards. At a charge of −1, with two unpaired electrons and 54% of the atoms' spin on two Se, one S and three Cu, its 2 nearest S (at first 2.28 Å away) move by under 0.05 Å on average, and its 2 nearest Se (at first 2.39 Å away) move about 0.15 Å inwards. At a charge of 0, with one unpaired electron and 68% of the atoms' spin on two Se and two Cu, its 2 nearest S (at first 2.28 Å away) move about 0.5 Å inwards, and its 2 nearest Se (at first 2.39 Å away) move about 0.1 Å inwards, and two S have formed a bond of 2.16 Å.", "At a charge of −1 a carrier has a wide orbital, which in so small a cell gains up to 0.14 eV too much by exchange with itself, so it may be bound that much less."], "on_the_method": {"known_error": "This sort of defect wasn't checked systematically, but donors' levels deeper than 0.1 eV were 0.3 eV from measured ones on average, and anion vacancies' 0.5 eV."}}, "run_times": {"this_property": ["Our DFT code, r²SCAN single point (8 atoms, 75 k-points): 11 s on 4 vCPUs (Intel Xeon 6975P-C).", "Our DFT code, HSE06 single point with band energies (8 atoms, 112 k-points, bands at 3 k-points): 2.0 min on 16 vCPUs (AMD EPYC).", "Our DFT code, r²SCAN single point with band energies (8 atoms, 128 k-points, bands at 4 k-points): 14 s on 4 vCPUs (AMD EPYC).", "Our DFT code, r²SCAN DFPT Γ-point phonons, permittivity and Born charges with their ground state (8 atoms, 128 k-points, further k-points of its own for the field's response): 93 s on 16 vCPUs (AMD EPYC).", "pydefect, finite-size charge corrections, 34 runs: 2 to 3 s each on 4 vCPUs (AMD EPYC), summing to 87 s.", "Its runs, timed or not, include those on the perfect crystal, and the semilocal search for the defect's structures."]}}